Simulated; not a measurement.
{"formula": "Ca4Se3S", "space_group": "P2/c", "property": "effective masses", "method": {"name": "r²SCAN+rVV10 without spin–orbit coupling or phonons, as the bare bands' conductivity masses, averaged over each edge's carriers at 300 K", "program": "The DFT code and BoltzTraP2 26.3.1", "known_error": "In our tests against HSE06 with spin–orbit coupling, r²SCAN's mean masses were 8% off for the electrons of 12 semiconductors and 13% off for the holes of nine, which were mostly too light."}, "notes": ["A carrier's mass is the harmonic mean over directions.", "The distance to the next band is the least at one k-point, among the states within 0.1 eV of the edge.", "The remaining notes are on the crystal's structure and ground state.", "The gap in r²SCAN+rVV10 is typically 20 to 30% too narrow, by our tests."], "values": {"electron_mass_mₑ": 0.41, "electron_masses_by_direction_mₑ": {"at 8° from [10−1]": 0.4, "across that direction": 0.41}, "electron_density_of_states_mass_mₑ": 1.0, "effective_density_of_conduction_states_at_300_K_per_cm3": 2.6e+19, "conduction_bottom_at": "Γ", "distance_to_the_next_conduction_band_eV": 0.0, "hole_mass_mₑ": 0.79, "hole_masses_by_direction_mₑ": {"normal to the ab plane": 0.76, "along b": 0.8, "along a": 0.81}, "hole_density_of_states_mass_mₑ": 1.2, "effective_density_of_valence_states_at_300_K_per_cm3": 3.1e+19, "valence_top_at": "Γ", "distance_to_the_next_valence_band_eV": 0.0}, "structure": {"cell": {"a": 7.165, "b": 8.275, "c": 7.164, "beta": 109.47}, "sites": [["Ca", "4g", 0.2518, 0.129, 0.0043], ["Ca", "4g", 0.2572, 0.3789, 0.4986], ["Se", "2e", 0, 0.1258, 0.25], ["Se", "2e", 0, 0.6243, 0.25], ["Se", "2f", 0.5, 0.8742, 0.25], ["S", "2f", 0.5, 0.3762, 0.25]], "relaxed_in": "r²SCAN+rVV10", "starting_structure": "a calculated one from the Alexandria database"}, "ground_state": {"method": "r²SCAN+rVV10", "program": "dft", "energy_above_hull_meV_per_atom": 6, "magnetic_order": "none"}, "run_times": {"this_property": ["r²SCAN+rVV10 single point with band energies, 6 runs (16 atoms, 36 k-points): from 13 s (bands at 46 k-points) to 33 s (bands at 320 k-points) on 16 vCPUs (AMD EPYC), summing to 2.5 min.", "BoltzTraP2, band interpolation and Boltzmann transport (16 atoms, 5 bands, 793 irreducible k-points): 19 s on 4 vCPUs (AMD EPYC).", "Together these used 41 vCPU-minutes."]}}